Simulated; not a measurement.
{"formula": "Rb3Pd2F7", "space_group": "I4/mmm", "property": "effective masses", "method": {"name": "r²SCAN without spin–orbit coupling or phonons, as the bare bands' conductivity masses, averaged over each edge's carriers at 300 K", "program": "The DFT code and BoltzTraP2 26.3.1"}, "notes": ["A carrier's mass is the harmonic mean over directions.", "The distance to the next band is the least at one k-point, among the states within 0.1 eV of the edge.", "The moments are held in their order, which a real crystal may have lost at 300 K. Another order, even of nearly the same energy, can halve or double a heavy mass.", "Values are capped at 50 mₑ. A heavier mass is only rough, and the interpolation's noise can make it far too light.", "The remaining notes are on the crystal's structure and ground state.", "r²SCAN can choose the wrong magnetic order, or give one to a crystal that really has none."], "caution": "Some of these results are doubtful; see the notes after them.", "values": {"electron_mass_mₑ": 4.1, "electron_masses_by_direction_mₑ": {"in the ab plane": 2.8, "along c": "over 50"}, "electron_density_of_states_mass_mₑ": 11, "effective_density_of_conduction_states_at_300_K_per_cm3": 9.5e+20, "distance_to_the_next_conduction_band_of_its_spin_eV": 0.0, "hole_mass_mₑ": 2.8, "hole_masses_by_direction_mₑ": {"in the ab plane": 1.9, "along c": "over 50"}, "hole_density_of_states_mass_mₑ": 15, "effective_density_of_valence_states_at_300_K_per_cm3": 1.5e+21, "distance_to_the_next_valence_band_of_its_spin_eV": 0.0}, "structure": {"cell": {"a": 4.303, "c": 22.366}, "sites": [["Rb", "2a", 0, 0, 0], ["Rb", "4e", 0, 0, 0.1837], ["Pd", "4e", 0, 0, 0.4035], ["F", "2b", 0, 0, 0.5], ["F", "4e", 0, 0, 0.3072], ["F", "8g", 0, 0.5, 0.0951]], "relaxed_in": "r²SCAN", "starting_structure": "a calculated one from the Alexandria database"}, "ground_state": {"method": "r²SCAN", "program": "dft", "energy_above_hull_meV_per_atom": 7, "magnetic_order": "antiferromagnetic"}, "notes_on_the_results": {"notes": ["Electrons: 2.77 mₑ in the ab plane and 320 along c, with a harmonic mean of 4.14. Their density-of-states mass, with all bands and valleys, is 11.3 mₑ. At the edge's own wavevector, the next band of its spin lies 0.03 eV higher. Among the states within 0.1 eV of the edge, that vertical distance falls to zero.", "Holes: 1.91 mₑ in the ab plane and 160 along c, with a harmonic mean of 2.85. Their density-of-states mass, with all bands and valleys, is 15.5 mₑ. At the edge's own wavevector, the next band of its spin lies 0.04 eV lower. Among the states within 0.1 eV of the edge, that vertical distance falls to zero.", "The gap of these bands, 2.05 eV, is well under HSE06's, 3.79, so their edges may be other states than the real ones, or have other shapes.", "The magnetic cell is twice as large as the crystal's primitive cell. That folds the bands, so the next band can be the same one, brought from another wavevector.", "The remaining notes are on the crystal's structure and ground state.", "Without a U, the gap in r²SCAN of a compound with moments on an open d shell can be several times too narrow."], "on_the_method": {"known_error": "We have no test on magnets or on bands as narrow as its electrons', whose masses depend strongly on the functional, and whose real carriers often hop as small polarons."}}, "run_times": {"this_property": ["r²SCAN single point with band energies, 7 runs (24 atoms, 100 k-points, spin-polarised): from 9 s (bands at 1 k-point) to 46 s (bands at 320 k-points) on 16 vCPUs (AMD EPYC), summing to 3.1 min.", "BoltzTraP2, band interpolation and Boltzmann transport (24 atoms, 26 bands, 540 irreducible k-points): 31 s on 4 vCPUs (Intel Xeon).", "Together these used 52 vCPU-minutes."]}}